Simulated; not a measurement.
{"formula": "NaSbS2", "space_group": "C2/c", "property": "point defect", "of": {"defect": "interstitial H"}, "method": {"name": "DD-RSH-CAM supercell at one k-point, with the atoms held where r²SCAN left them after a search in PBEsol, and corrected for its size", "program": "VASP 6.6.1, with our DFT code for the band gap and the permittivities, and pydefect 0.10.1 for the correction", "known_error": "Hydrogen's levels were 0.13 eV from measured ones on average in eight semiconductors."}, "notes": ["Charges from +1 to −1 were calculated, in a supercell of 48 atoms whose images lie 10.8 Å apart. There, at one mean-value k-point, away from Γ, VASP relaxed 13 defect structures with PBEsol, and then, with r²SCAN, the best at each charge that the defect held. A relaxation stops, often at its first step in the second functional, once it is predicted to gain under 4 meV more in the first or 8 meV in the second, and that gain is counted. One that runs out of steps may have up to 50 meV left. The size correction (after Kumagai and Oba) uses a static permittivity of 9 to 54 by axis.", "Only its likeliest places were calculated, so a lower one may have been missed. Only the nearest neighbours are listed, so longer bonds may be left out.", "The remaining notes are on the crystal's structure and ground state.", "The gap in r²SCAN is typically 20 to 30% too narrow, by our tests."], "caution": "Some of these results are doubtful; see the notes after them.", "values": {"host_band_gap_eV": 1.82}, "structure": {"cell": {"a": 8.285, "b": 8.328, "c": 6.863, "beta": 124.58}, "sites": [["Na", "4e", 0, 0.1343, 0.25], ["Sb", "4e", 0, 0.6015, 0.25], ["S", "8f", 0.2213, 0.4114, 0.2407]], "relaxed_in": "r²SCAN", "starting_structure": "a measured one from the Crystallography Open Database"}, "ground_state": {"method": "r²SCAN", "program": "our DFT code", "energy_above_hull_meV_per_atom": 0, "magnetic_order": "none"}, "notes_on_the_results": {"notes": ["VASP then ran DD-RSH-CAM on two of the defect's structures and on the perfect cell, with the atoms held. Those are the states that were stable in r²SCAN or might become so, and the hybrid hasn't tested any other charge. The valence-band top is the perfect cell's highest level, moved by r²SCAN's step from its k-point to the true top, and the gap of 1.8 eV is DD-RSH-CAM's by our DFT code. These values leave out spin–orbit coupling, which narrows the ground state's gap by 0.05 eV. DD-RSH-CAM's share of exact exchange falls from 100% at short range to 15% at long range, which is the inverse of the crystal's electronic permittivity, and is half way between at 0.4 Å.", "As the Fermi level rises through the gap, the defect's charge seems to go from +1 to −1. (+1/−1) isn't settled: at a charge of 0, its electron might trap itself in so polar a crystal, and no distortion that would trap it was calculated. Whatever that state's energy, the charges +1 and −1 cross 1.09 eV above the valence-band top and 0.73 eV below the conduction-band bottom, so the donor level is at least that deep. The charge of −1 may not be stable at all, since the state at a charge of 0 may lie lower.", "Counting from the valence-band top, the study from r²SCAN's energies, in HSE06's gap of 1.6 eV, has (+1/−1) at 0.78 eV. That puts (+1/−1) 0.79 eV below HSE06's conduction-band bottom.", "At a charge of +1, it has 1 S at 1.35 Å. At a charge of −1, it has 1 Sb at 1.80 Å and 1 S at 1.98 Å.", "At a charge of −1, DD-RSH-CAM leaves a force of 1.2 eV/Å, net of any in the perfect cell, on an atom, so that state might gain up to some tenths of an eV by relaxing.", "The remaining notes are on the crystal's structure and ground state.", "The crystal's relaxation began in space group P-1 with 8 atoms in the primitive cell, and ended within 0.03 Å of the higher symmetry of space group C2/c."]}, "run_times": {"this_property": ["Our DFT code, r²SCAN DFPT permittivity and Born charges with their ground state (8 atoms, 150 k-points, 448-point k-mesh for the density and further k-points of its own for the field's response): 2.5 min on 16 vCPUs (AMD EPYC).", "Our DFT code, RPA@r²SCAN dielectric matrix at one q-point with its ground state (8 atoms, 4 k-points, 813 empty bands, 150 eV screening cutoff): 19 s on 16 vCPUs (AMD EPYC).", "Our DFT code, DD-RSH-CAM single point (8 atoms, 100 k-points): 2.0 min on 16 vCPUs (AMD EPYC).", "Our DFT code, DD-RSH-CAM's screened stand-in single point with band energies (8 atoms, 100 k-points, bands at 2 k-points): 2.7 min on 16 vCPUs (Intel Xeon).", "Our DFT code, r²SCAN single point, 2 runs (8 atoms): 5 s (4×4×4 k-mesh) and 21 s (240 k-points) on 4 vCPUs (Intel Xeon 6975P-C).", "Our DFT code, r²SCAN single point with band energies, 2 runs (8 atoms): 7 s (100 k-points, bands at 4 k-points) and 15 s (4×4×4 k-mesh, bands at 198 k-points) on 4 vCPUs (Intel Xeon 6975P-C).", "Our DFT code, HSE06 single point with band energies (8 atoms, 100 k-points, bands at 2 k-points): 1.7 min on 16 vCPUs (AMD EPYC).", "Our DFT code, r²SCAN DFPT Γ-point phonons, permittivity and Born charges with their ground state (8 atoms, 150 k-points, 448-point k-mesh for the density and further k-points of its own for the field's response): 2.0 min on 16 vCPUs (AMD EPYC).", "pydefect, finite-size charge corrections, 15 runs: 2 to 3 s each on 4 vCPUs (AMD EPYC), summing to 34 s.", "Its runs, timed or not, include those on the perfect crystal, and the semilocal search for the defect's structures."]}}